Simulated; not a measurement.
{"formula": "K3Nd(PO4)2", "space_group": "P2_1/m", "property": "band gap under pressure", "method": {"name": "r²SCAN, from cells of slightly less and more volume with the shape and atoms relaxed, at 0 K", "program": "our DFT code", "known_error": "In our tests of r²SCAN on nine mostly stiff crystals without moments, the gap's dE/d ln V was on average 1.0 eV from the measured one and its dE/dP 7 meV per GPa, though a soft crystal's error per GPa can be many times that; none of those tests used our PAW files with 4f in the core."}, "notes": ["With 4f held in the core, the band edges are those of the other electrons, and the real crystal may have a 4f level between them.", "The remaining notes are on the crystal's structure and ground state.", "Nd is calculated as trivalent, with its 4f electrons held in the core, so their moment and levels are left out. Its PAW file is pslibrary's, regenerated with an added f projector that was set by agreement with VASP.", "The gap in r²SCAN is usually too narrow, but the 4f levels that are left out, above all Pr's and Tb's, can really lie inside a wide gap, and make the real one narrower still."], "values": {"gap_slope_with_pressure_meV_per_GPa": 36.8, "gap_slope_with_log_volume_eV": -2.08, "least_direct_gap_slope_with_log_volume_eV": -2.06, "hydrostatic_bulk_modulus_GPa": 56.4}, "structure": {"cell": {"a": 7.439, "b": 5.649, "c": 9.551, "beta": 90.77}, "sites": [["K", "2e", 0.008, 0.25, 0.1898], ["K", "2e", 0.3001, 0.25, 0.9173], ["K", "2e", 0.863, 0.25, 0.5942], ["Nd", "2e", 0.5069, 0.25, 0.2926], ["P", "2e", 0.3033, 0.25, 0.5745], ["P", "2e", 0.7359, 0.25, 0.9141], ["O", "2e", 0.2166, 0.25, 0.4261], ["O", "2e", 0.509, 0.25, 0.5547], ["O", "2e", 0.6789, 0.25, 0.0693], ["O", "2e", 0.9398, 0.25, 0.9002], ["O", "4f", 0.2459, 0.0266, 0.6555], ["O", "4f", 0.3434, 0.5274, 0.159]], "relaxed_in": "r²SCAN", "starting_structure": "a calculated one from the Materials Project"}, "ground_state": {"method": "r²SCAN", "program": "our DFT code", "energy_above_hull_meV_per_atom": 0, "band_gap_eV": 5.63, "magnetic_order_without_4f_moments": "none"}, "notes_on_the_results": {"notes": ["With 2% less and more volume (steps of 0.02 in ln V), and the shape and atoms relaxed, the pressure changes by +1.20 and −1.06 GPa, which is a bulk modulus of 56.4 GPa. Each 1% of volume changes a by 0.43%, b by 0.36% and c by 0.20%, and the angles too.", "The r²SCAN gap changes by +39 meV when squeezed and by −44 meV when stretched, so dE/d ln V is −2.08 eV and dE/dP is 36.8 meV per GPa.", "The least direct gap changes by +38 meV when squeezed and by −44 meV when stretched, so its dE/d ln V is −2.06 eV and its dE/dP is 36.5 meV per GPa."]}, "run_times": {"this_property": ["Our DFT code, r²SCAN relaxation in a fixed cell, 9 runs (28 atoms, 96 k-points): from 20 s (3 steps) to 42 s (6 steps) on 16 vCPUs (AMD EPYC), summing to 4.7 min.", "Our DFT code, r²SCAN single point with band energies, 3 runs (28 atoms, 24 k-points, bands at 34 k-points): 12 s each on 16 vCPUs (AMD EPYC), summing to 36 s.", "Together these used 85 vCPU-minutes."]}}